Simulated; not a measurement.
{"step": "MoF5* → MoF4* + F*", "covered_by": "N(CH3)2*, 4 in the cell, or 3.2 a nm²", "face": "tetragonal MoSi₂(112)", "about": "Part of a network of reactions for the thermal atomic layer deposition of MoSi2 on itself. The slab was cut from the crystal at rev-vdW-DF2's lattice (a = 3.215, c = 7.867 Å), and is 8.3 Å thick, with its lowest 57% of atoms held and Si outermost. In rev-vdW-DF2 it had the lowest surface energy of 19 endings of 9 low-index faces that aren't polar, each in its smallest cell, at chemical potentials midway between those of the film's equilibria with its two neighbouring solids. In rev-vdW-DF2's tests of this slab with Cl, CO and an adatom, a finer k-mesh than the energies' moved an energy of adsorption by up to 0.02 eV (1.8%), a wider cell (where the site was the same) by 0.03 eV (2.3%), and more held layers by 0.09 eV (7.4%), where the percentages are of those energies' mean size. Its outer atoms shift off their symmetric places, in patterns that lie within 0.02 eV a cell of one another. The film is taken to be this form of the crystal, though it may grow in another, or be amorphous.", "method": "Plane-wave PAW DFT in our DFT code. rev-vdW-DF2 made the structures and vibrations, from starts that learned potentials proposed, and r²SCAN+rVV10, optB88-vdW and RPBE are single points on those structures. optB88-vdW is close kin to rev-vdW-DF2, so their agreement shows little. RPBE has no dispersion, so it binds large fragments too weakly, to the slab and to each other. A star marks what is adsorbed. Energies are electronic, with no zero-point energy unless they say so. PET-MAD ran with D3 dispersion. The slab is Mo24Si60, with its lowest 48 atoms held, in a cell of 1.24 nm² by 25 Å, with a dipole correction. Its k-mesh is 2×2 shifted for structures and 3×3 for energies, which are extrapolated from a Gaussian smearing of 0.2 eV. Each energy had a search for lower electronic states. rev-vdW-DF2's also tested for a magnet, and the other methods have spin only where it found one. In a bond or a structure the slab's atoms are marked (s) and the layer's (l), and z is from the slab's highest atom under the layer alone. Atoms count as bonded within 1.22 times the sum of their covalent radii plus 0.1 Å, and hollows of different stacking aren't told apart. Wavenumbers are with the slab held still, so by the reduced mass the stretch of a bond to one of its atoms is too low, by up to about half where that atom is much the lighter. The layer is held still too, so the stretch of a heavy atom's bond to one of its light atoms can be several times too low. The layer's copies are spectators, and whatever the equation names is added to them. Every structure has that same count, which stay whole on the slab but are arranged anew, and its energy is taken against the layer alone, as its own search arranged it, which needn't be the lowest way. What is added can squeeze the spectators into the rest of a small cell, which can cost more than on a wide face at this coverage. Only a metal atom that is added, bare or in a complex, may bond to spectators, and not if one of its ligands is their like. Any other bond to one counts as another species, and so as another step. Whether such a layer would form, or last at a process's temperature, isn't tested here. Each reactant and product is at its lowest found, in a cell of its own with the whole layer. But MoF5* was sought by landing the free molecule, so a lower form may lie behind a barrier. A path may pass through such a form, and the values still count from the given one.", "the_layer_alone_in_rev-vdW-DF2": {"copies_by_their_bonds": {"N to 1 Si": 4}}, "search": "The learned potential PET-MAD began 18 scans and 40 guesses with the bonds half made, tried tops in 64 further arrangements of the spectators, and refined the lowest. DFT tried 4 of its lowest paths, and a lower one may exist. Moves between sites, of the spectators too, are taken to be faster than the step.", "known_errors": ["Against 15 barriers of small molecules on Ru, Rh, Ir and NiAl, derived from measurements (three are those of functionals that match molecular beams, one of them RPBE), the mean absolute error was 0.41 eV (46% of the mean size) in rev-vdW-DF2, 0.50 (55%) in r²SCAN+rVV10, 0.35 (39%) in optB88-vdW and 0.16 (18%) in RPBE. On average rev-vdW-DF2 put the 7 from the gas 0.56 eV (77%) too low, the 5 splittings on the surface 0.29 eV (31%) too low and the 3 recombinations 0.28 eV (22%) too high. In rev-vdW-DF2, 29 differences between them of over 0.2 eV (0.87 on average) were 58% off, and 86% had the right sign. So rev-vdW-DF2 missed our pass mark (0.2 eV and 25%, with differences under 50% off and 85% right in sign). RPBE met it. Trends between faces are barely tested. No measured case had a halogen, a precursor or a large ligand, or was on Mo or a silicide.", "In all 26 whole reactions that were checked against tabulated enthalpies (of metal halides, carbonyls and RuO₄), all four methods put the way from the gaseous precursor to the film too far uphill, by a mean 1.6 to 1.9 eV a molecule (47% to 57% of the mean size). Their spread doesn't show this error, and how it's shared among the steps is unknown.", "That check is of clean faces. Among spectators only two values were checked, water's binding among O on Ru and CO's barrier to burning among O on Rh (with 0.44 of a layer, against the measured 0.5), and the mean absolute error was 0.18 eV (20% of the mean size) in rev-vdW-DF2, 0.33 (37%) in r²SCAN+rVV10, 0.18 (21%) in optB88-vdW and 0.27 (30%) in RPBE. These are too few for a pass.", "A lower arrangement may exist. A fragment that is no step's reactant has seldom had such a start.", "Of 161 random states and tops on covered faces, a search twice as long from another seed found one lower by over 0.1 eV for 29 (18%), by 1.12 eV at most, and only a higher one for 25. It found one for 1 of the 2 that had none.", "In 14 random cases with no spin in the narrower cells, VASP's r²SCAN+rVV10 gave the saddles' heights over their two ends within 0.008 eV of this program's on average (1.0% of their mean size), and 0.04 eV at worst."], "outcome": "On the lowest proposed path DFT found no saddle, and its start relaxed straight to the products. The top is no stationary point: DFT relaxed it with its reacting coordinates held where PET-MAD's path was highest, and with springs on any other bond within the adsorbate that was about to part.", "top_above_the_reactants_eV": {"covered": {"rev-vdW-DF2": 0.18, "r²SCAN+rVV10": 0.57, "optB88-vdW": 0.19, "RPBE": 0.37, "range": "0.39 eV, 119% of their mean size (0.39 eV without RPBE)"}, "clean": {"rev-vdW-DF2": 0.16, "r²SCAN+rVV10": 0.27, "optB88-vdW": 0.16, "RPBE": 0.19}}, "top_above_the_free_molecule_eV": {"covered": {"rev-vdW-DF2": -2.53, "r²SCAN+rVV10": -2.76, "optB88-vdW": -2.72, "RPBE": -0.88, "range": "1.88 eV, 85% of their mean size (0.23 eV without RPBE)", "signs": "agree"}, "clean": {"rev-vdW-DF2": -2.59, "r²SCAN+rVV10": -3.14, "optB88-vdW": -2.71, "RPBE": -1.54}}, "entrance": "PET-MAD pressed the molecule through the layer onto the slab and lifted it off in several ways, and DFT relaxed only the highest point of the lowest one or two, with the height of its centre held and springs that keep its bonds from stretching far, which can raise it. A point whose layer then moved by over 0.8 Å is passed over, so the easiest way in may be lower. It lay 5.6 Å from the slab, and at -0.51 eV against the free molecule in rev-vdW-DF2. So no clear barrier over the gas was seen, but the potential may hide one further in. The layer moved by up to 0.5 Å in that relaxation, so a point further in may lie higher.", "rates": {"about": "By transition-state theory, at kT/h over the highest in free energy of the top and the two sides, with no tunnelling, diffusion or count of equivalent paths. Where two fragments meet, a constant is per site, and is to be multiplied by both coverages. The adsorbate's atoms vibrate harmonically on a rigid slab, with imaginary modes and those under 50 cm⁻¹ raised to that, which understates the entropy of what is loosely bound. They leave out the layer's own vibrations and the entropy of its arrangements. The products apart have no energy here, so no rise to them is counted.", "°C": [200, 300, 400], "forward": {"rev-vdW-DF2_zero_point_change_to_the_top_eV": -0.01, "rev-vdW-DF2_prefactor_over_the_top_at_300_°C_per_s": "2.8e+12", "log10_rate_constant_per_s": {"rev-vdW-DF2": [10.7, 11.0, 11.2], "r²SCAN+rVV10": [6.5, 7.5, 8.3], "optB88-vdW": [10.5, 10.9, 11.1], "RPBE": [8.6, 9.3, 9.8], "range": [4.2, 3.5, 2.9], "range_without_RPBE": [4.2, 3.5, 2.9]}}, "from_the_gas": {"about": "Of an ideal gas that is trapped at every collision, and then either leaves or takes this step, on 15 sites a nm². It assumes a free way to where the path begins, which may be a ready hole in the layer, so the real chance may be orders of magnitude lower.", "collisions_per_site_and_s_at_10_Pa": [5800.0, 5300.0, 4900.0], "log10_chance_per_collision_if_the_way_in_is_free": {"rev-vdW-DF2": [0.0, 0.0, 0.0], "r²SCAN+rVV10": [0.0, 0.0, 0.0], "optB88-vdW": [0.0, 0.0, 0.0], "RPBE": [0.0, 0.0, -0.2], "range": [0.0, 0.0, 0.2], "range_without_RPBE": [0.0, 0.0, 0.0]}}}, "in_rev-vdW-DF2": {"apart": {"MoF5*": "Mo to 1 Mo and 2 Si; F to 1 Si (×3)"}, "along_the_path": {"top": {"eV_against_the_top_on_the_structures_mesh": 0.0, "parting_Mo1–F4_Å": 2.54, "bonded": "Mo to 1 Mo and 3 Si; F to 1 Si (×3)"}, "after": {"eV_against_the_top_on_the_structures_mesh": -0.26, "parting_Mo1–F4_Å": 3.29, "bonded": "Mo to 1 Mo and 3 Si; F to 1 Si (×3)"}}, "at_the_top": {"bonds_to_the_slab_Å": {"Mo1–Mo(s)": [2.55], "Mo1–Si(s)": [2.75, 2.88, 2.92], "F2–Si(s)": [1.69], "F4–Si(s)": [1.71], "F6–Si(s)": [1.83]}, "own_bonds_Å": {"Mo1–F2": 2.41, "Mo1–F3": 1.91, "Mo1–F4": 2.54, "Mo1–F5": 1.9, "Mo1–F6": 2.09}, "bader_charge_e": -2.13, "bader_charges_e": {"Mo1": 1.63, "F2": -0.85, "F3": -0.61, "F4": -0.86, "F5": -0.63, "F6": -0.8}, "work_function_eV": {"the_layer_alone": 3.81, "with_it": 4.41}, "wavenumbers_cm-1": "11i 99 100 105 118 150 154 179 192 209 223 234 296 405 496 520 568 589", "to_the_nearest_spectators_Å": ["F2–H(l) 2.56", "F4–H(l) 2.63", "F5–N(l) 2.93"], "structure_Å": "Mo1 0.00 0.00 1.26; F2 -1.42 -1.93 1.53; F3 0.37 -0.62 3.03; F4 1.91 -1.66 1.29; F5 -1.71 0.68 1.74; F6 1.76 1.10 1.53; Mo(s) 0.15 -0.47 -1.24; Si(s) -0.70 1.95 -0.55; Si(s) 2.33 0.87 -0.20; Si(s) -1.44 -2.13 -0.14; Si(s) 2.47 -1.53 -0.32; H(l) -3.24 -3.68 1.90; H(l) 3.55 -2.97 2.87; N(l) -4.61 1.07 1.73"}}, "notes": ["Past the top further bonds part, to give MoF3* + 2 F*, so the path doesn't end at the equation's products."], "doubts": ["Some of these results are doubtful; see the notes after them."], "notes_on_the_results": {"doubts": ["In rev-vdW-DF2 1 of 6 starts of MoF5* didn't stay as they were. The lowest of those became MoF4* + F*, 0.19 eV below the given state, which may be short-lived.", "On PET-MAD 9 of 56 starts of MoF5* broke up, so it may split where it reaches the slab, as most of those starts put it in a ready hole in the layer. Its state is only the lowest that stayed whole."]}, "run_times": ["a search for a fragment's layers with the learned potential PET-MAD (165 atoms): 3,953 s on 16 vCPUs (AMD EPYC).", "anneals by molecular dynamics, and relaxations with a learned potential, and not DFT (120 atoms): 122 s on one shared H100.", "relaxations with a learned potential, and not DFT (120 atoms): 3 s on one shared H100.", "rev-vdW-DF2 relaxation of a slab in our DFT code, 5 runs (120 atoms): 144 to 718 s each on 16 vCPUs (AMD EPYC, Intel Xeon).", "rev-vdW-DF2 single point on a slab in our DFT code, with a search for lower electronic states, 3 runs (120 to 126 atoms): 28 to 551 s each on 16 vCPUs (AMD EPYC, Intel Xeon).", "a search for a fragment's poses with the learned potential PET-MAD (90 atoms): 601 s on 16 vCPUs (AMD EPYC).", "a search for a step's saddles with the learned potential PET-MAD, 2 runs (90 to 126 atoms): 880 to 1,817 s each on 16 vCPUs (AMD EPYC).", "a search for a fragment's poses among spectators with the learned potential PET-MAD (126 atoms): 1,736 s on 16 vCPUs (Intel Xeon).", "rev-vdW-DF2 search for a saddle and its ends in our DFT code, with the learned potential PET-MAD choosing the steps (126 atoms): 3,307 s on 16 vCPUs (Intel Xeon).", "r²SCAN+rVV10 single point on a slab in our DFT code, with a search for lower electronic states, 2 runs (120 to 126 atoms): 147 to 168 s each on 16 vCPUs (AMD EPYC).", "optB88-vdW single point on a slab in our DFT code, with a search for lower electronic states, 2 runs (120 to 126 atoms): 63 to 123 s each on 16 vCPUs (AMD EPYC, Intel Xeon).", "RPBE single point on a slab in our DFT code, with a search for lower electronic states, 2 runs (120 to 126 atoms): 44 to 81 s each on 16 vCPUs (AMD EPYC).", "rev-vdW-DF2 force constants of an adsorbate by finite differences in our DFT code (126 atoms): 1,284 s on 16 vCPUs (Intel Xeon)."]}